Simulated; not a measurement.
{"film": "amorphous InGaZnO₄ of low density (4.75 g/cm³)", "defect": "an oxygen vacancy", "method": "Plane-wave PAW DFT in VASP 6.6.1, with the potentials In_d, Ga_d_GW, Zn, O and H, at 450 eV, in a periodic amorphous cell of about 72 metal atoms, made self-consistent at the one k-point (¼, ¼, ¼). Each run begins with a rough one in PBEsol, which in a charged cell gives a BRMIX warning, as it starts from neutral atoms. Every run is a single point at a structure that r²SCAN relaxed in our DFT code, in a cell that a learned potential had quenched. A defect's structure is a minimum from a search about one site. It needn't be the lowest there, nor its charge the stable one. The cell has one defect for about 100 O, and a uniform background cancels any charge. Its O are matched to the perfect film's by the least movement, which also names any vacant site, and a distance from the defect is from the nearest of that site and its H. r²SCAN and LAK are meta-GGAs, and HSE06 is a screened hybrid. A quadrupole coupling, as NMR sees it, is C_Q = eQV_zz/h, where V_zz is the largest principal value in size of the electric field gradient at the nucleus, with the atoms at rest and no spin. η is that tensor's asymmetry, from 0 to 1, and near 1 the sign of C_Q means little. Q is 2.85783 for ²H, −25.58 for ¹⁷O, 772 for ¹¹⁵In, 107 for ⁷¹Ga and 122 for ⁶⁷Zn, in mb (Pyykkö, Mol. Phys. 116, 1328, 2018), the last good to 8%. The cores are frozen, so their polarisation is left out. The atoms described are any H, any hydroxyl's O, the nearest metal to any H on metal and, where electrons are trapped, the nearby metal or pair of metals whose spheres gain most s electrons in r²SCAN. Beside an H, those must also match the metals that hold the electrons in our DFT code. If that leaves no O or no metal, the most changed one is added, which is that within 4 Å whose 1s level the defect moves most, up or down. In, Ga and Zn count as bonded to O within 2.65, 2.35 and 2.5 Å, and to H within 2.45, 2.2 and 2.25, and H to O within 1.3.", "film's_making": "The film is modelled by 8 cubic, periodic and stoichiometric cells of 168 atoms, with no surface and no hydrogen of their own. A learned potential cooled each from a melt, at 10 K/ps from 1,900 to 700 K, in a swollen box that it then released, which left it less dense, with wider voids. r²SCAN relaxed the cells to zero pressure, though a cube keeps a shear stress of about 1 GPa, and aged them: it put a vacancy (neutral, and +2) or a proton at each O, or a hydride beside each metal atom, relaxed, undid that and relaxed again, and kept any form that was over 0.04 eV lower with no O–O or metal–metal bond. A wider search can still find lower ones. A sputtered or ALD film isn't made so, and its structure may differ.", "known_errors": "Against PySCF's r²SCAN with all electrons in 11 small molecules, the gradients at In, Ga and Zn were on average 10 to 12% too small with the usual potentials, and 2 to 4% with semicore ones, which free the next s and p shells. With either they were about 4% too small at O, and 3% too large at H. In four cells of amorphous InGaZnO₄, semicore potentials raised In's by 10%, Ga's by 9% and Zn's by 4%. No value here is corrected for that. In five defects' cells with the usual potentials, a cutoff of 600 eV or four k-points moved an element's in r²SCAN by under 1% on average. No larger cell was tried, and no second code has repeated a film.", "lab_check": "Against seven measured couplings of Zn, Ga and O in crystalline oxides and hydroxides, r²SCAN's median miss was 20%, which misses our bar of 15%, LAK's 20% and HSE06's 18%. r²SCAN's were 20 to 26% too small at three Ga, 43% at the one Zn, and up to 17% too large at three O. With semicore potentials, which we tried afterwards, its median miss was 18%. We found none at In or H, or in a film.", "series": "Quadrupole couplings: oxygen vacancies in amorphous InGaZnO₄ of low density (4.75 g/cm³)", "cell": {"name": "cell 6, site 164", "atoms_with_no_defect": "In24 Ga24 Zn24 O96", "side_Å": 13.84, "film's_density_g/cm³": 4.75}, "charge": "0", "metals_about_the_vacant_site_in_the_perfect_film": "In3", "atoms_within_4_Å_of_the_defect_or_described_below,_by_their_numbers_in_this_cell,_xyz_in_Å": "the vacant site: 0.00 0.00 0.00; In 20: 0.95 1.37 -0.57; In 17: 0.40 -0.62 1.79; In 16: -2.02 0.82 0.64; O 144: -1.06 2.46 -0.38; O 125: -1.18 0.72 2.52; O 112: -0.27 -2.76 -0.92; O 155: 2.70 0.34 1.16; O 157: -1.23 -2.07 1.92; O 138: 0.33 1.63 -2.71; O 114: 1.74 -2.27 1.43; Ga 39: 1.54 -2.84 -0.28; O 161: -0.90 -1.00 -3.10; O 122: 2.72 0.89 -1.81; O 103: -3.34 -0.19 -0.57; O 74: 1.88 2.97 0.64; Zn 56: 0.73 -0.14 -3.53; O 118: 2.77 -2.03 -1.40; In 13: -1.59 -3.48 0.49; O 78: 1.50 -0.68 3.57; In 7: 3.90 -0.31 -0.53; Ga 46: -0.88 -2.81 -2.70", "nuclei": [{"nucleus": "¹⁷O of atom 125", "is": "the most changed O within 4 Å", "neighbours_(and_how_many_O_each_metal_has)": "Zn at 1.91 Å (4 O), In at 2.07 Å (4 O), In at 2.20 Å (5 O)", "from_the_defect_Å": 2.87, "in_the_perfect_film": "Zn at 1.91 Å (4 O), In at 2.10 Å (5 O), In at 2.19 Å (6 O)", "moved_from_there_Å": 0.05, "in_the_perfect_film_in_r²SCAN": {"C_Q_MHz": 4.11, "η": 0.65}, "C_Q_MHz": {"r²SCAN": 4.74, "LAK": 4.29, "HSE06": 5.04}, "η": {"r²SCAN": 0.63, "LAK": 0.69, "HSE06": 0.61}}, {"nucleus": "¹¹⁵In of atom 20", "is": "a metal with a share of the trapped electrons", "neighbours": "O at 2.21, 2.21, 2.24 and 2.29 Å; nearest metal In at 3.14 Å", "from_the_defect_Å": 1.76, "in_the_perfect_film": "O at 2.08, 2.15, 2.15, 2.19 and 2.24 Å; nearest metal Zn at 3.07 Å", "moved_from_there_Å": 0.32, "s_electrons_gained_in_r²SCAN": 0.11, "in_the_perfect_film_in_r²SCAN": {"C_Q_MHz": 141, "η": 0.55}, "C_Q_MHz": {"r²SCAN": -112, "LAK": -119, "HSE06": -123}, "η": {"r²SCAN": 0.38, "LAK": 0.28, "HSE06": 0.34}}, {"nucleus": "¹¹⁵In of atom 17", "is": "a metal with a share of the trapped electrons", "neighbours": "O at 2.10, 2.16, 2.18, 2.20 and 2.57 Å; nearest metal In at 3.04 Å", "from_the_defect_Å": 1.93, "in_the_perfect_film": "O at 2.08, 2.09, 2.15, 2.16, 2.19 and 2.64 Å; nearest metal In at 3.07 Å", "moved_from_there_Å": 0.17, "s_electrons_gained_in_r²SCAN": 0.05, "in_the_perfect_film_in_r²SCAN": {"C_Q_MHz": -212, "η": 0.98}, "C_Q_MHz": {"r²SCAN": -173, "LAK": -172, "HSE06": -182}, "η": {"r²SCAN": 0.88, "LAK": 0.87, "HSE06": 0.88}}], "other_atoms_within_4_Å": {"columns": "the atom (and its neighbours), its distance from the defect in Å, C_Q in MHz in the perfect film in r²SCAN, the same here in r²SCAN, LAK and HSE06, and η here in r²SCAN", "rows": ["In 16 (4 O, was 5 O) 2.27 -257 -338 -332 -359 0.87", "O 144 (In3Zn) 2.71 1.86 1.97 1.88 2.10 0.91", "O 112 (InGa2) 2.92 6.75 6.05 5.66 6.27 0.06", "O 155 (In3Ga) 2.96 1.33 1.00 0.95 1.05 0.71", "O 157 (In3) 3.08 5.92 5.92 5.43 6.21 0.09", "O 138 (In3Zn) 3.18 2.74 3.39 3.20 3.50 0.17", "O 114 (In2Ga) 3.20 -4.36 4.43 4.12 4.58 0.81", "Ga 39 (4 O) 3.24 17.9 18.6 18.6 19.3 0.69", "O 161 (Ga2Zn) 3.38 5.96 5.67 5.28 5.85 0.34", "O 122 (In2Zn2) 3.39 -2.79 -2.79 -2.71 -2.81 0.49", "O 103 (In3) 3.39 5.31 5.53 5.00 5.85 0.62", "O 74 (In2Ga) 3.57 5.33 5.14 4.75 5.44 0.59", "Zn 56 (3 O) 3.60 50.7 51.3 52.1 52.0 0.58", "O 118 (InGaZn) 3.70 3.83 3.84 3.55 3.96 0.72", "In 13 (4 O) 3.86 -100 -115 -113 -122 0.71", "O 78 (In2Zn2) 3.93 2.29 2.24 2.05 2.40 0.46", "In 7 (6 O) 3.94 242 247 246 261 0.88", "Ga 46 (4 O) 4.00 9.6 11.2 11.2 11.7 0.60"]}, "run_times": ["r²SCAN ground state, with core levels and field gradients, in VASP, 2 runs (167 to 168 atoms): 815 to 1,453 s each on 16 vCPUs (AMD EPYC, Intel Xeon).", "LAK ground state, with core levels and field gradients, in VASP (167 atoms): 1,203 s on 16 vCPUs (AMD EPYC).", "HSE06 ground state, with core levels and field gradients, in VASP (167 atoms): 3,132 s on 16 vCPUs (AMD EPYC)."]}